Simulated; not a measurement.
{"property": "capture of carriers at a defect's level", "host": "β-Si₃N₄", "formula": "Si3N4", "space_group": "P6_3/m", "defect": "Tc on a site of Si", "symbol": "Tc_Si", "level": "(-4/-5)", "series": ["Capture at the levels of Tc_Si in β-Si₃N₄", "Capture at the (-4/-5) level of Tc_Si in β-Si₃N₄, alone and with a neighbouring defect", "Capture at the (-4/-5) level of defects on a site of Si in β-Si₃N₄", "Capture at the (-4/-5) level of Tc on a cation's site, in several hosts"], "method": "Every value is calculated by DFT, and not measured, in our plane-wave PAW DFT code. Each is under its method's name: the screened hybrid HSE06; DD-r²SCAN, which is r²SCAN with a share of 1/ε∞ = 0.248 of unscreened exact exchange; the middle-range hybrid HISS; or plain r²SCAN, whose gap is too narrow. The cell has 168 sites, on r²SCAN's lattice, with one mean-value k-point and smooth cutoffs centred on 480 eV (HSE06 and HISS) and 510 eV (DD-r²SCAN and r²SCAN). Each charge's start came from a search of many sites, shapes and spins in r²SCAN and HSE06. HSE06 relaxed those starts. To find two states that a downhill path joins, one charge's structure is then given the other charge and relaxed. Each method relaxed both states at those spins, and followed each along the line through the minima, with closed shells kept unpolarised. Lower electronic states were searched for at both minima's structures, and not at the other points. The points take a looser SCF tolerance than the default, which moved a test's energy by under 0.2 meV. Where the carrier leaves its orbital on the defect, the difference of the two curves is extended as a straight line. Levels have Kumagai and Oba's correction (Phys. Rev. B 89, 195205), and count from that method's own band edges. The ions beyond the cell are added, as a second vibration that a point charge displaces, to the relaxation energies, Huang–Rhys factors, light, barriers and cross-sections. Cross-sections follow Alkauskas, Yan and Van de Walle (Phys. Rev. B 90, 075202), on each method's anharmonic curves. All take HSE06's electron–phonon coupling with the bands within 26 meV of the edge, uncorrected for the cell's charge, and a point charge's Sommerfeld factor at HSE06's harmonic mean mass. That analysis is by our own code. There is no spin–orbit coupling, dispersion term, vibrational entropy or narrowing of the gap by vibrations.", "lab_check": {"result": "This kind missed most of the marks that were set before it was compared with measurements. Only its levels passed. The figures are HSE06's, mostly for Si, Ge and GaN, and no gate oxide or silicon nitride was checked.", "levels": "Passed in HSE06 and DD-r²SCAN, and missed in the other two. 55 of 57 were found, and missed by 0.13 eV on average (10% of the gap), and by up to 0.67. DD-r²SCAN's missed by 0.13, HISS's by 0.18 and r²SCAN's by 0.28. Differences within a host missed by 0.14 eV, which is 90% of their mean size, though those over 0.2 eV had the right sign in 93% of pairs. The only three in oxides (Ga₂O₃ and ZnO) were all about 0.4 eV too shallow (34 to 71% of their depth). HSE06's gaps of GaN and AlN are 8% too narrow, and the other hybrids' 5 to 16% too wide. Oxides' gaps may be further off.", "relaxation_energies": "Missed. 20 were too large by 0.17 eV on average (53% of the measured mean), as an offset and not a factor, and the other hybrids' were larger still. In GaN about 0.07 eV of that comes from how the measured ones are defined. Changes within a host were good to 28%, and those over 0.1 eV had the right sign in 96% of pairs. Ten phonon energies were 37% too low, largely as they leave out the ions beyond the cell.", "light": "Missed. All 16 energies were too low, by 0.45 eV on average (17%; DD-r²SCAN's missed by 12% and HISS's by 11%) and by up to 1.3 in ZnO, though changes over 0.2 eV within a host all had the right sign. Ten widths in GaN were within 11% on average, but their order was unreliable.", "cross_sections": "Missed badly. 30 of 44 got a value. The 16 that release under three times their relaxation energy were off by a median factor of 10, and by up to 10⁵. The other 14 were off by a median factor of about 6,000, and by up to 10¹⁰ or more, nearly all too low, as were all 7 at attractive centres.", "barriers": "Missed. The cross-sections' own had a value for only 11, which missed by 0.02 eV on average, or as much as their size. Of the 16 classical barriers on the curves, 8 were under 0.1 eV, and the rest were 0.12 to 2.3 eV. So a high barrier or a small cross-section here doesn't show that the real capture is slow."}, "known_error": "A random sample, of 69 levels of 25 defects, was repeated in HSE06 in a cell about twice as large, at one k-point. In gaps over 2 eV the levels moved by 0.3% of the gap on average, the relaxation energies by 1.5% of their mean and the barriers by 5% of theirs. In narrower gaps those were 1.3%, 7% and 27%, the last mostly in a few cases. Cross-sections typically moved under twofold, but at worst by over 10⁵ (in Ge). By the later, fuller set of those repeats, about one in nine distances between the minima, and one in seven Huang–Rhys factors, moved by 10% or more. Searching 26 crossings in all coordinates changed their barriers by about 20% of their mean, and lowered 5 by over 0.1 eV. In a small cell, VASP's HSE06 repeated 172 sums of the two relaxation energies to 0.3% of their mean in the wider gaps, and to 0.5% in the narrower. In one more it ended in another electronic state, and was 55% higher. A barrier that rests on an extended curve is rough. Searching 47 defects again, with three times the random moves, found a state that was over 0.1 eV lower at 5 of their 154 stable charges (3%), all in oxides.", "definitions": "Q is the mass-weighted distance along the straight line from the higher charge's minimum (x = 0) to the lower's (x = 1). A charge's relaxation energy is its energy at the other's structure above its own minimum. Its phonon energy is from the cell's curvature along Q about that minimum, and its Huang–Rhys factor counts the phonons in its relaxation. A barrier on the curves is the least classical energy at which the two states meet, with the carrier at its band's edge. Tunnelling or a crossing off the line can make a real activation energy far lower, and a repulsive centre's field adds to it. Marcus's is (released − λ)²/4λ, for the mean relaxation energy λ, where the two are within twofold. A capture is inverted if it releases more than the final charge's relaxation energy. Light's energies are vertical ones, between the level and that band's edge. They're given where they lie in the gap and both charges keep the carrier on the defect, and don't show that it glows. A width is at half height, for a Gaussian. It takes one vibration along the line for all those in the cell, and so is narrower than they would give wherever soft and stiff ones both take part. A cross-section is for direct capture by many phonons alone, into one final structure, and is the coefficient over √(3kT/m), with the density-of-states mass. It leaves out capture through excited or hydrogen-like states, other vibrations, Auger capture and light, so a real one can be far larger. The carrier is taken to be in its band, though many oxides trap holes by themselves. A host's atom between the sites, with an empty site beside it, has sometimes just swung aside by about 1 Å, with its bonds whole. A small v is a vacancy.", "notes_with_values_in_HSE06_unless_they_name_another_method": ["Some of these results are doubtful; see the notes after them."], "band_gap_eV": {"HSE06": 5.77, "DD-r²SCAN": 6.95, "HISS": 6.62, "r²SCAN": 4.99}, "level_above_valence_band_eV": {"HSE06": 4.61, "DD-r²SCAN": 5.29, "HISS": 5.23, "r²SCAN": 4.03}, "distance_between_the_minima_u½Å": {"HSE06": 1.4, "DD-r²SCAN": 1.17, "HISS": 1.09, "r²SCAN": 1.52}, "longest_move_of_an_atom_Å": {"HSE06": 0.12, "DD-r²SCAN": 0.08, "HISS": 0.07, "r²SCAN": 0.14}, "part_of_each_relaxation_energy_from_ions_beyond_the_cell_eV": 0.21, "states": [{"charge": -4, "net_spin_μB": 3, "structure_in_HSE06": "One Si lies between the sites, with 4 N at 1.72 to 1.77 Å. One N lies between the sites, with 2 Si at 1.72 to 1.75 Å and 1 Tc at 2.03 Å. One Tc lies 0.69 Å from a 4-fold site of Si, with 4 N at 2.03 to 2.20 Å and 2 Si at 2.48 Å. A 3-fold site of N is empty, 3.81 Å from the Si, 2.18 Å from the N and 1.15 Å from the Tc. A 4-fold site of Si is empty, 1.22 Å from the Si, 2.94 Å from the N and 4.40 Å from the Tc. The two empty sites are 5.00 Å apart. Of the host's other atoms, these have drawn apart: Si–N from 1.73 to 2.46 Å.", "relaxation_energy_eV": {"HSE06": 0.61, "DD-r²SCAN": 0.63, "HISS": 0.62, "r²SCAN": 0.61}, "phonon_energy_meV": {"HSE06": 41, "DD-r²SCAN": 50, "HISS": 54, "r²SCAN": 37}, "Huang_Rhys_factor": {"HSE06": 11.0, "DD-r²SCAN": 10.0, "HISS": 9.3, "r²SCAN": 12.0}}, {"charge": -5, "net_spin_μB": 2, "structure_in_HSE06": "One Si lies between the sites, with 4 N at 1.69 to 1.78 Å. One N lies between the sites, with 2 Si at 1.69 to 1.70 Å and 1 Tc at 2.10 Å. One Tc lies 0.69 Å from a 4-fold site of Si, with 4 N at 2.10 to 2.18 Å and 2 Si at 2.40 Å. A 3-fold site of N is empty, 3.84 Å from the Si, 2.23 Å from the N and 1.11 Å from the Tc. A 4-fold site of Si is empty, 1.18 Å from the Si, 2.87 Å from the N and 4.49 Å from the Tc. The two empty sites are 5.00 Å apart. Of the host's other atoms, these have drawn apart: Si–N from 1.73 to 2.65 Å.", "relaxation_energy_eV": {"HSE06": 0.62, "DD-r²SCAN": 0.63, "HISS": 0.61, "r²SCAN": 0.63}, "phonon_energy_meV": {"HSE06": 43, "DD-r²SCAN": 51, "HISS": 54, "r²SCAN": 40}, "Huang_Rhys_factor": {"HSE06": 11.0, "DD-r²SCAN": 9.8, "HISS": 9.1, "r²SCAN": 12.0}}], "electron_capture": {"reaction": "Tc_Si(-4) + e⁻ → Tc_Si(-5)", "centre": "repulsive", "energy_released_eV": {"HSE06": 1.16, "DD-r²SCAN": 1.66, "HISS": 1.4, "r²SCAN": 0.96}, "barrier_on_the_curves_eV": {"r²SCAN": 0.04}, "Marcus's_barrier_eV": {"HSE06": 0.12, "DD-r²SCAN": 0.43, "HISS": 0.25, "r²SCAN": 0.05}, "emitted_light_eV": {"HSE06": 0.53, "DD-r²SCAN": 1.04, "HISS": 0.78, "r²SCAN": 0.33}, "its_width_at_0_K_eV": {"DD-r²SCAN": 0.51, "HISS": 0.52}, "absorbed_light_that_frees_the_carrier_eV": {"HSE06": 1.77, "DD-r²SCAN": 2.29, "HISS": 2.02, "r²SCAN": 1.57}, "doubts_on_the_cross_section": "A point charge overstates the repulsion of so heavy or weakly screened a carrier.", "direct_multiphonon_cross_section_at_300_K_cm²": {"HSE06": "under 1e-24", "DD-r²SCAN": "under 1e-24", "HISS": "under 1e-24", "r²SCAN": "under 1e-24"}, "in_HSE06": {"coupling_eV_per_u½Å": 0.012, "coupling_taken_at": "Tc_Si(-5)", "Sommerfeld_factor_at_300_K": 1.8e-09}}, "hole_capture": {"reaction": "Tc_Si(-5) + h⁺ → Tc_Si(-4)", "centre": "attractive", "energy_released_eV": {"HSE06": 4.61, "DD-r²SCAN": 5.29, "HISS": 5.23, "r²SCAN": 4.03}, "barrier_rests_on_an_extended_curve_in": "r²SCAN", "barrier_on_the_curves_eV": {"HSE06": "over 2.5", "DD-r²SCAN": "over 2.5", "HISS": "over 2.5", "r²SCAN": "over 2.5"}, "Marcus's_barrier_eV": {"HSE06": "over 2.5", "DD-r²SCAN": "over 2.5", "HISS": "over 2.5", "r²SCAN": "over 2.5"}, "emitted_light_eV": {"HSE06": 4.0, "DD-r²SCAN": 4.66, "HISS": 4.61, "r²SCAN": 3.42}, "its_width_at_0_K_eV": {"HSE06": 0.49, "DD-r²SCAN": 0.52, "HISS": 0.52, "r²SCAN": 0.48}, "absorbed_light_that_frees_the_carrier_eV": {"HSE06": 5.23, "DD-r²SCAN": 5.92, "HISS": 5.84, "r²SCAN": 4.66}, "doubts_on_the_cross_section": "In HSE06 the capture releases over three times its relaxation energy, where one vibration gives far too little, and other routes usually take over. An attractive centre often captures much faster through its hydrogen-like states.", "direct_multiphonon_cross_section_at_300_K_cm²": {"HSE06": "under 1e-24", "DD-r²SCAN": "under 1e-24", "HISS": "under 1e-24", "r²SCAN": "under 1e-24"}, "in_HSE06": {"coupling_eV_per_u½Å": 0.085, "coupling_taken_at": "Tc_Si(-4)", "Sommerfeld_factor_at_300_K": 100.0}}, "agreement_between_methods": {"the_level_lies": {"in the gap's upper half": "HSE06, DD-r²SCAN, HISS and r²SCAN"}, "the_lower_barrier_on_the_curves_is": {"the electron's": "HSE06, DD-r²SCAN, HISS and r²SCAN"}, "the_electron's_capture_is": {"inverted": "HSE06, DD-r²SCAN, HISS and r²SCAN"}, "the_hole's_capture_is": {"inverted": "HSE06, DD-r²SCAN, HISS and r²SCAN"}, "range_of_λ_among_the_hybrids_as_percent_of_its_mean": 2}, "atoms_in_HSE06": {"orbital_that_takes_the_carrier": "By Löwdin's projections at x = 0.5 and one k-point, which can make like atoms differ, it has 84% on Tc1 (mostly d), and 1% on the half of the atoms that is furthest from the defect.", "bonds_and_near_distances_that_change_most_Å_from_-4_to_-5": ["Si2–Tc1 2.483 → 2.399", "Si3–Tc1 2.481 → 2.397", "N1–Tc1 2.027 → 2.100", "Si4–N1 1.755 → 1.698", "N6–Tc1 2.125 → 2.169", "N7–Tc1 2.126 → 2.170"], "columns": "atom | place at x = 0, in Å from the defect's middle | move to x = 1, in Å | moments at x = 0 and 1, in μB | Bader charges likewise", "nearest_atoms": ["Si1 | -0.62 1.37 0.00 | 0.01 0.04 0.00 | 0.03 0.01 | 3.17 3.17", "N1 | -0.49 -0.34 0.00 | 0.03 0.07 0.00 | 0.11 0.04 | -2.06 -2.15", "Tc1 | 1.26 -1.36 0.00 | 0.02 -0.08 0.00 | 2.35 1.53 | 1.19 0.84", "N2 | 1.03 1.86 0.00 | 0.01 0.05 0.00 | 0.01 0.00 | -2.40 -2.40", "Si2 | -0.14 -2.73 1.53 | 0.03 0.01 -0.05 | 0.03 0.03 | 2.24 2.15", "Si3 | -0.14 -2.73 -1.53 | 0.03 0.01 0.05 | 0.03 0.03 | 2.24 2.15", "Si4 | -1.99 -1.25 0.00 | 0.10 0.06 0.00 | 0.02 0.01 | 3.16 3.16", "N3 | -1.46 1.92 1.46 | -0.01 0.03 0.00 | 0.01 0.00 | -2.39 -2.40", "N4 | -1.46 1.92 -1.46 | -0.01 0.03 0.00 | 0.01 0.00 | -2.39 -2.40", "N5 | -0.48 4.39 0.00 | -0.01 0.01 0.00 | 0.00 0.00 | -2.31 -2.32", "N6 | 1.98 -0.22 1.64 | 0.03 0.01 -0.01 | 0.08 0.06 | -2.21 -2.24", "N7 | 1.98 -0.23 -1.65 | 0.03 0.01 0.01 | 0.08 0.05 | -2.21 -2.24", "N8 | 3.24 -2.30 -0.01 | 0.04 0.00 0.00 | 0.05 0.04 | -2.22 -2.24"]}, "curves_in_HSE06": {"columns": "x | Q in u½Å | the cell's energy in eV above its own minimum, of Tc_Si(-4) | of Tc_Si(-5). Brackets mark a point that the curve leaves out, as one charge's electrons are changing their state there or before it, and a dash one that wasn't obtained.", "points": ["-2.62 | -3.66 | 2.611 | 5.041", "-1.92 | -2.69 | 1.400 | 3.334", "-1.25 | -1.75 | 0.595 | 2.015", "-0.59 | -0.83 | 0.137 | 1.036", "0.00 | 0.00 | 0.000 | 0.417", "0.25 | 0.35 | 0.025 | 0.237", "0.50 | 0.70 | 0.100 | 0.106", "0.75 | 1.05 | 0.226 | 0.027", "1.00 | 1.40 | 0.404 | 0.000", "1.57 | 2.20 | 1.015 | 0.145", "2.16 | 3.01 | 1.946 | 0.609", "2.74 | 3.83 | 3.194 | 1.408", "3.34 | 4.67 | 4.831 | 2.608"]}, "host_crystal": {"primitive_cell_Å": ["0.0000 0.0000 -2.9061", "3.8027 -6.5865 0.0000", "-7.6055 0.0000 0.0000"], "supercell_matrix": [[0, 2, 1], [0, 1, -1], [-4, -1, 0]], "nearest_image_Å": 13.2, "means_over_directions_in_r²SCAN": {"optical_permittivity": 4.02, "static_permittivity": 7.75, "mean_longitudinal_optical_phonon_meV": 130}, "masses_of_one_band_and_valley_in_HSE06": {"electron": {"density_of_states": 0.71, "harmonic_mean": 0.47}, "hole": {"density_of_states": 1.0, "harmonic_mean": 0.96}}}, "notes_on_the_results": {"notes_with_values_in_HSE06_unless_they_name_another_method": ["Tc_Si(-4) is never the lowest charge (a negative U), by at least 0.31 eV: -2 and -5 are equal at 4.92 eV from the valence band's edge.", "In HSE06, DD-r²SCAN, HISS and r²SCAN the charge correction of Tc_Si(-4) is large or fits poorly, so the level is less sure.", "In HSE06, DD-r²SCAN, HISS and r²SCAN the charge correction of Tc_Si(-5) is large or fits poorly, so the level is less sure."]}, "run_times": ["HSE06 relaxation and search for lower electronic states in our DFT code, 3 runs (168 atoms): 23 to 36 s each on one H100.", "HSE06 in our DFT code: both charges' relaxations, the points of both curves, and the searches for lower electronic states (168 atoms): 212 s on one H100.", "HSE06 relaxation of the perfect supercell, and band edges in the primitive cell, in our DFT code (168 atoms): 27 s on one H200.", "HSE06 electron–phonon couplings with the band edges in our DFT code (168 atoms): 136 s on one H100.", "DD-r²SCAN in our DFT code: both charges' relaxations, the points of both curves, and the searches for lower electronic states (168 atoms): 269 s on one H100.", "DD-r²SCAN relaxation of the perfect supercell, and band edges in the primitive cell, in our DFT code (168 atoms): 17 s on one H200.", "HISS in our DFT code: both charges' relaxations, the points of both curves, and the searches for lower electronic states (168 atoms): 265 s on one H100.", "HISS relaxation of the perfect supercell, and band edges in the primitive cell, in our DFT code (168 atoms): 37 s on one H200.", "r²SCAN in our DFT code: both charges' relaxations, the points of both curves, and the searches for lower electronic states (168 atoms): 949 s on 32 vCPUs (Intel Xeon).", "r²SCAN relaxation of the perfect supercell, and band edges in the primitive cell, in our DFT code (168 atoms): 12 s on 32 vCPUs (AMD EPYC)."]}